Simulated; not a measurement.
{"formula": "C8H14Cl2Cu2N4S2", "space_group": "P2_1/c", "property": "band gap", "method": {"name": "HSE06, without phonons or spin–orbit coupling, but for the values that name the coupling", "program": "dft", "known_error": "In our tests on 80 compounds of Cu or Ag, HSE06 missed the measured gap by 0.35 eV on average, and was usually too narrow."}, "notes": ["HSE06's band edges were sought on its k-mesh, at points where the ground state's bands lie at or near their edges, and where its own levels pointed to a narrower gap. So a place that symmetry doesn't fix is usually taken from those bands, and is only rough.", "Coordinates of k are in the reciprocal axes of the conventional cell.", "The remaining notes are on the crystal's structure and ground state.", "r²SCAN binds monovalent Cu in halides too weakly against divalent Cu and the metal, by 0.3 to 0.5 eV for each Cu atom in our tests against measurement. So it makes the real CuCl, CuBr and CuI unstable, and halides with less Cu too stable."], "values": {"band_gap_eV": 2.59, "gap_type": "direct", "valence_top_at": "near k = (0.49, 0.27, 0.01)", "conduction_bottom_at": "near k = (0.49, 0.27, 0.01)", "least_direct_gap_eV": 2.59, "band_gap_with_spin_orbit_eV": 2.57}, "structure": {"cell": {"a": 7.798, "b": 10.694, "c": 11.12, "beta": 129.25}, "sites": [["Cu", "4e", 0.1748, 0.0508, 0.1132], ["C", "4e", 0.2059, 0.506, 0.3394], ["C", "4e", 0.2402, 0.5774, 0.2413], ["C", "4e", 0.3569, 0.5863, 0.899], ["C", "4e", 0.4851, 0.6055, 0.057], ["N", "4e", 0.1844, 0.1156, 0.822], ["N", "4e", 0.3692, 0.0196, 0.3398], ["H", "4e", 0.0934, 0.634, 0.1566], ["H", "4e", 0.1761, 0.1688, 0.8947], ["H", "4e", 0.197, 0.1588, 0.7456], ["H", "4e", 0.2694, 0.5142, 0.1789], ["H", "4e", 0.2429, 0.6576, 0.818], ["H", "4e", 0.3813, 0.6407, 0.3128], ["H", "4e", 0.4722, 0.6914, 0.1025], ["S", "4e", 0.1914, 0.5846, 0.4666], ["Cl", "4e", 0.251, 0.24, 0.5947]], "relaxed_in": "r²SCAN+rVV10", "starting_structure": "a measured one from the Crystallography Open Database"}, "ground_state": {"method": "r²SCAN+rVV10", "program": "dft", "energy_above_hull_meV_per_atom": 187, "band_gap_eV": 1.53, "magnetic_order": "none"}, "notes_on_the_results": {"notes": ["The valence bands are as high at the zone-boundary point k = (0.5, 0, 0), to within 0.01 eV.", "The gap with spin–orbit coupling is HSE06's, less the 0.02 eV that the coupling takes from the gap in r²SCAN on this structure."]}, "run_times": {"this_property": ["HSE06 single point with band energies (64 atoms, 16 k-points, bands at 7 k-points): 45 s on 32 vCPUs (AMD EPYC).", "r²SCAN single point, 2 runs (64 atoms): 10 s (16 k-points) and 16 s (60 k-points) on 16 vCPUs (AMD EPYC).", "r²SCAN single point with band energies, 3 runs (64 atoms, 16 k-points): from 18 s (bands at 27 k-points) to 29 s (bands at 64 k-points) on 16 vCPUs (AMD EPYC), summing to 74 s.", "r²SCAN+SOC single point with band energies (64 atoms, 16 k-points, with a search for the band edges over many further k-points): 34 s on 16 vCPUs (AMD EPYC).", "Together these used 60 vCPU-minutes.", "Of these, the runs added for a study of the band edges with spin–orbit coupling (methods run: r²SCAN, r²SCAN+SOC) used 36 vCPU-minutes.", "A calculation may also rest on runs that weren't added for it."]}}